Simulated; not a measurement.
{"formula": "Ta6MnRu", "space_group": "I4/mmm", "property": "orbital make-up of the electronic states", "method": {"name": "r²SCAN, with Löwdin's projections of the states", "program": "our DFT code", "known_error": "In our tests on 61 crystals, our DFT code and VASP agreed within 0.05 eV on a centre and 1 point on a share nine times in ten, but another choice of orbitals often changes a share by 10 to 60% of itself, and typically moves a centre by 0.1 eV, or by 0.3 for an early metal's d and 0.7 for a metal's p."}, "notes": ["Our DFT code projects the states on free atoms' orbitals, made orthogonal by Löwdin's method, and our own script averages over energy, so counts and shares are approximate.", "A shell's centre is the mean energy of the middle 80% of its filled states, over all its element's atoms, and its marks are the means around their 10% and 90% points. Its count includes its share of the bonds, so a formally empty shell has one too.", "Energies are from the Fermi level, and states are counted down to −12 eV, or −17 for Ta 5d. A shell may have gaps between its marks, so its centre is a mean and needn't be a level. Weight in a distant band can pull a mark far out, and the centre too.", "Densities of states are of both spins, and are converged to about 5%, except beside narrow peaks and in dips. Those at the Fermi level are averaged over about 0.1 eV, so beside a steep edge they take in its tail.", "The rest of the states lies in shells that aren't named, such as most elements' outer s, or in no orbital, as between the atoms. Most metals' empty p shells aren't projected on, so their neighbours' counts and shares take in part of that weight.", "These states are calculated without spin–orbit coupling, which would split Ta 5d."], "structure": {"cell": {"a": 4.481, "c": 13.142}, "sites": [["Ta", "4e", 0, 0, 0.2492], ["Ta", "8g", 0, 0.5, 0.1179], ["Mn", "2a", 0, 0, 0], ["Ru", "2b", 0, 0, 0.5]], "relaxed_in": "r²SCAN", "starting_structure": "a calculated one from the Alexandria database"}, "values": {"filled_shells": {"Ta 5d": {"electrons_per_atom": 4.0, "centre_eV": -2.29, "lower_mark_eV": -4.5, "upper_mark_eV": -0.6}, "Mn 3d": {"electrons_per_atom": 6.0, "centre_eV": -1.65, "lower_mark_eV": -3.4, "upper_mark_eV": -0.7}, "Ru 4d": {"electrons_per_atom": 7.3, "centre_eV": -3.35, "lower_mark_eV": -4.7, "upper_mark_eV": -1.5}}, "states_at_the_fermi_level_per_eV_per_atom": 0.49, "mean_states_per_eV_per_atom_in_ranges_from_the_fermi_level": {"−1.5 to 0 eV": 1.1, "−0.3 to 0 eV": 0.55, "0 to 0.3 eV": 0.43, "0 to 1.5 eV": 0.8}, "shares_at_the_fermi_level_percent": {"Ta 5d": 66, "Mn 3d": 12, "Ru 4d": 6, "the rest": 17}, "states_at_the_fermi_level_per_eV_per_atom_of_its_element": {"Ta 5d": 0.43, "Mn 3d": 0.46, "Ru 4d": 0.22}}, "ground_state": {"method": "r²SCAN", "program": "our DFT code", "energy_above_hull_meV_per_atom": 43, "magnetic_order": "none"}, "notes_on_the_results": {"notes": ["Within 1.5 eV of the Fermi level the density of states, per eV and atom and averaged over about 0.1 eV, is highest (1.65) at −1.25 eV. Within 1.5 eV of the Fermi level it is lowest (0.42) at +0.25 eV."]}, "run_times": {"this_property": ["Our DFT code, r²SCAN single point with density of states (8 atoms, 9×9×9 k-mesh, 16×16×16 k-mesh for the density of states): 19 s on 16 vCPUs (AMD EPYC)."]}}